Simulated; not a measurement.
{"material": "amorphous Sr₀.₇Nb₀.₃O₁.₄₅ on GaN", "family": "amorphous insulators on GaN and silicon carbide", "design": {"channel": "GaN", "host": "Sr", "guest": "Nb", "share": 0.3, "nitrogen": 0}, "what": "one cell of amorphous Sr₀.₇Nb₀.₃O₁.₄₅", "formula": "Nb12Sr28O58", "method": "Quenched from the melt with the learned potential PET-MAD, which also gave the vibrations, and relaxed with its cell in r²SCAN (our DFT code). The gap with vibrations is from one snapshot, so its difference from the gap at rest is noisy. A gap is at Γ. It passes over one filled level for every 20 anions, and up to as many empty ones that are spread over fewer than ten atoms. Our DFT code is version 0.2.0, and VASP is version 6.6.1, in our patched build r10. PET-MAD gives forces in two ways, as the gradient of its energy and by a quicker direct prediction, which needn't agree with it. This cell was quenched with the gradient, and the glasses in the method's own check against measurements with the direct forces. The optical permittivity is from r²SCAN in VASP.", "check_against_measurements": {"summary": "Barriers for holes were compared with 18 photoemission values from three groups, mostly of simple oxides on GaN. A change of insulator within one group's values was 0.63 eV off, against 1.03 eV for predicting no change, but among the metal oxides alone it was hardly better than predicting no change. Barriers for electrons failed the same check (1.6 eV off, no better than no change), and oxynitrides, the interface's own dipole and the other properties are unchecked.", "properties": {"barrier for holes": {"bar": "missed, with an error in a change of 0.63 eV, where 0.5 was allowed and predicting no change gives 1.03", "least_change_taken_as_resolved": "0.65 eV"}}, "failed": {"barrier for electrons": "an error in a change of 1.63 eV, against a bar of 0.50 and 1.60 for predicting no change"}}, "known_limit": "Against 12 measured cases on GaN and SiC, ten of this method's conduction edges were within about 0.8 eV, as often high as low. MgO's was about 3 eV too low, and that of an oxide of Al and Ti 1.5 eV too high. So a change in the barrier for electrons between insulators was no better than predicting none.", "caveats": ["By our own rule, a cell is partly crystallised if its cations' strongest Bragg peak is over half a perfect crystal's. Glassy ones have 0.15 to 0.4 of it, and some lie between.", "The hybrid's gaps of these glasses can miss those of real films by about 2 eV either way. Silica's is 9.9 eV against a measured 8.9 (Afanas'ev and Stesmans, 2000), and MgO's barriers on GaN are 2.3 eV for holes and 0.1 for electrons, against a measured 1.2 and 2.8 (Supardan and colleagues, 2019)."], "quench_ps": 13.8, "partly_crystallised": false, "density_g_cm3": 4.173, "optical_permittivity_zz": 3.144, "gap_ev": {"r2scan": 3.284, "hse06": 4.241, "dielectric_dependent_pbe0": 5.55, "dielectric_dependent_pbe0_with_vibrations": 5.324}, "cations": {"Nb": {"anions_around": 4.75, "median_bond_angstrom": 1.887}, "Sr": {"anions_around": 5.929, "median_bond_angstrom": 2.529}}, "largest_force_left_ev_angstrom": 0.035, "structure_from_learned_potential": {"lattice_angstrom": [[12.187, 0.0, 0.0], [0.0, 12.187, 0.0], [0.0, 0.0, 12.187]], "sites_fractional": [["O", 0.8198, 0.6588, 0.5755], ["O", 0.5722, 0.223, 0.2923], ["O", 0.4279, 0.6751, 0.158], ["O", 0.5373, 0.2014, 0.5511], ["Nb", 0.2636, 0.2812, 0.4495], ["Sr", 0.9518, 0.3118, 0.0482], ["O", 0.9761, 0.6948, 0.9256], ["Nb", 0.6652, 0.1724, 0.8649], ["Sr", 0.9134, 0.8189, 0.6293], ["O", 0.8989, 0.9849, 0.0287], ["O", 0.88, 0.1808, 0.2064], ["Nb", 0.841, 0.038, 0.159], ["O", 0.0041, 0.9384, 0.7442], ["O", 0.2176, 0.8797, 0.5203], ["O", 0.5893, 0.2868, 0.7894], ["Nb", 0.5718, 0.7097, 0.0115], ["Sr", 0.5727, 0.9896, 0.6474], ["O", 0.7895, 0.434, 0.066], ["Sr", 0.2564, 0.6846, 0.293], ["Sr", 0.306, 0.8807, 0.1105], ["O", 0.3445, 0.391, 0.518], ["O", 0.6506, 0.5077, 0.5955], ["Sr", 0.8526, 0.7935, 0.0463], ["O", 0.5909, 0.0404, 0.8457], ["Sr", 0.1151, 0.0286, 0.6097], ["Sr", 0.4789, 0.5537, 0.4966], ["Sr", 0.1249, 0.8382, 0.8569], ["O", 0.0035, 0.4072, 0.234], ["Nb", 0.2253, 0.1445, 0.9566], ["O", 0.5619, 0.2089, 0.0038], ["O", 0.3491, 0.4149, 0.0708], ["Sr", 0.8512, 0.5315, 0.9114], ["Sr", 0.3773, 0.6435, 0.8181], ["Nb", 0.9922, 0.5596, 0.2615], ["Sr", 0.4917, 0.3855, 0.9269], ["Sr", 0.9318, 0.3026, 0.3941], ["Sr", 0.7167, 0.3241, 0.6416], ["O", 0.8707, 0.919, 0.2474], ["Sr", 0.6177, 0.8901, 0.287], ["O", 0.4561, 0.9736, 0.2227], ["O", 0.3352, 0.0745, 0.0377], ["Sr", 0.9331, 0.0773, 0.8571], ["Sr", 0.7233, 0.5629, 0.2064], ["Nb", 0.7658, 0.5458, 0.4936], ["Sr", 0.5316, 0.0052, 0.0286], ["O", 0.9226, 0.6472, 0.1567], ["O", 0.2616, 0.1641, 0.5446], ["O", 0.0976, 0.4254, 0.6862], ["O", 0.1419, 0.7761, 0.0539], ["O", 0.1371, 0.032, 0.9116], ["O", 0.6611, 0.7502, 0.1325], ["O", 0.652, 0.593, 0.3932], ["O", 0.0349, 0.4819, 0.9833], ["O", 0.4669, 0.7016, 0.6442], ["O", 0.9703, 0.2122, 0.6067], ["Sr", 0.8273, 0.0562, 0.5646], ["Nb", 0.0937, 0.631, 0.0152], ["O", 0.2933, 0.2236, 0.846], ["O", 0.9735, 0.953, 0.4989], ["Sr", 0.6953, 0.2765, 0.1329], ["O", 0.2197, 0.8775, 0.2793], ["O", 0.8517, 0.4212, 0.5284], ["O", 0.3059, 0.6653, 0.4909], ["O", 0.3499, 0.4975, 0.2857], ["Sr", 0.4025, 0.2841, 0.6876], ["Sr", 0.6577, 0.7081, 0.6941], ["O", 0.4358, 0.9006, 0.5339], ["O", 0.0388, 0.2543, 0.8381], ["O", 0.2052, 0.613, 0.914], ["O", 0.8617, 0.3918, 0.7666], ["O", 0.3009, 0.2237, 0.3133], ["O", 0.4765, 0.816, 0.9637], ["O", 0.8613, 0.5348, 0.3465], ["O", 0.3736, 0.4514, 0.7849], ["O", 0.1317, 0.3527, 0.4238], ["O", 0.7854, 0.1869, 0.9654], ["Nb", 0.6183, 0.1693, 0.4256], ["Sr", 0.0401, 0.8567, 0.3497], ["O", 0.7314, 0.8843, 0.6461], ["O", 0.2706, 0.7894, 0.7243], ["O", 0.7608, 0.1455, 0.7405], ["O", 0.5059, 0.5734, 0.9846], ["Sr", 0.4257, 0.204, 0.1651], ["O", 0.7564, 0.2221, 0.4583], ["Sr", 0.1948, 0.3801, 0.1973], ["Nb", 0.3334, 0.7932, 0.5824], ["Sr", 0.3315, 0.9942, 0.3848], ["Nb", 0.4296, 0.5177, 0.1572], ["O", 0.0704, 0.6346, 0.375], ["O", 0.6881, 0.7, 0.9094], ["O", 0.1347, 0.5754, 0.168], ["O", 0.1573, 0.2479, 0.048], ["Nb", 0.987, 0.3238, 0.7131], ["O", 0.6901, 0.0316, 0.1531], ["O", 0.5603, 0.4454, 0.1755], ["Sr", 0.1637, 0.5263, 0.5295], ["Sr", 0.1963, 0.4112, 0.8737], ["O", 0.6436, 0.0204, 0.44]]}, "structure_after_r2scan": {"lattice_angstrom": [[12.318, 0.088, 0.16], [0.088, 12.15, -0.731], [0.16, -0.731, 12.001]], "sites_fractional": [["O", 0.8225, 0.6547, 0.6173], ["O", 0.5829, 0.2333, 0.2724], ["O", 0.4381, 0.6862, 0.1494], ["O", 0.5434, 0.3003, 0.5287], ["Nb", 0.234, 0.2642, 0.44], ["Sr", 0.955, 0.3296, 0.0471], ["O", 0.9753, 0.6917, 0.9466], ["Nb", 0.6644, 0.1436, 0.8549], ["Sr", 0.93, 0.7947, 0.5522], ["O", 0.9151, 0.9807, 0.9987], ["O", 0.8568, 0.2066, 0.1775], ["Nb", 0.8257, 0.0619, 0.107], ["O", 0.9975, 0.903, 0.7117], ["O", 0.2492, 0.849, 0.5283], ["O", 0.5733, 0.2339, 0.7693], ["Nb", 0.5827, 0.6958, 0.0186], ["Sr", 0.5989, 0.0011, 0.6186], ["O", 0.7941, 0.4557, 0.0775], ["Sr", 0.2431, 0.7021, 0.3605], ["Sr", 0.3146, 0.8526, 0.1142], ["O", 0.3098, 0.376, 0.5169], ["O", 0.6596, 0.5089, 0.6467], ["Sr", 0.8449, 0.7987, 0.0641], ["O", 0.6197, 0.9981, 0.8252], ["Sr", 0.1268, 0.9989, 0.602], ["Sr", 0.482, 0.5173, 0.5447], ["Sr", 0.0984, 0.8409, 0.8614], ["O", 0.0096, 0.4292, 0.2357], ["Nb", 0.2233, 0.1434, 0.9398], ["O", 0.5598, 0.1947, 0.986], ["O", 0.3441, 0.4366, 0.0579], ["Sr", 0.849, 0.5387, 0.9145], ["Sr", 0.3858, 0.6377, 0.835], ["Nb", 0.9874, 0.5812, 0.2906], ["Sr", 0.4767, 0.362, 0.9121], ["Sr", 0.9129, 0.3182, 0.3642], ["Sr", 0.7156, 0.3162, 0.6576], ["O", 0.8484, 0.9702, 0.2194], ["Sr", 0.6291, 0.9323, 0.2572], ["O", 0.456, 0.9812, 0.198], ["O", 0.3213, 0.0596, 0.0125], ["Sr", 0.9344, 0.068, 0.8235], ["Sr", 0.7186, 0.5803, 0.2427], ["Nb", 0.761, 0.5352, 0.533], ["Sr", 0.5114, 0.9855, 0.9889], ["O", 0.9155, 0.6889, 0.2159], ["O", 0.2628, 0.141, 0.5166], ["O", 0.1013, 0.4132, 0.7029], ["O", 0.1141, 0.8068, 0.0761], ["O", 0.1364, 0.0419, 0.8602], ["O", 0.6611, 0.7463, 0.1503], ["O", 0.6481, 0.5569, 0.4331], ["O", 0.0443, 0.4954, 0.9994], ["O", 0.4807, 0.6981, 0.6727], ["O", 0.9886, 0.1761, 0.635], ["Sr", 0.8534, 0.0504, 0.5331], ["Nb", 0.0938, 0.6475, 0.0374], ["O", 0.3051, 0.2268, 0.8483], ["O", 0.0016, 0.9456, 0.4572], ["Sr", 0.6831, 0.3041, 0.1152], ["O", 0.2363, 0.8765, 0.2895], ["O", 0.8403, 0.403, 0.5369], ["O", 0.3147, 0.6386, 0.5374], ["O", 0.3419, 0.5246, 0.2836], ["Sr", 0.3903, 0.2667, 0.6653], ["Sr", 0.6677, 0.7543, 0.713], ["O", 0.4493, 0.8916, 0.5774], ["O", 0.0466, 0.2598, 0.8562], ["O", 0.2152, 0.6279, 0.9435], ["O", 0.8651, 0.3738, 0.7814], ["O", 0.2829, 0.2442, 0.293], ["O", 0.487, 0.7899, 0.9588], ["O", 0.8618, 0.5411, 0.3746], ["O", 0.3757, 0.4427, 0.7706], ["O", 0.0982, 0.3294, 0.4392], ["O", 0.7841, 0.1689, 0.9579], ["Nb", 0.6068, 0.2026, 0.4153], ["Sr", 0.0445, 0.8927, 0.2676], ["O", 0.7482, 0.8894, 0.5763], ["O", 0.2774, 0.794, 0.7584], ["O", 0.7626, 0.1307, 0.7251], ["O", 0.53, 0.5554, 0.9752], ["Sr", 0.4224, 0.1691, 0.1685], ["O", 0.7526, 0.1969, 0.4469], ["Sr", 0.1995, 0.4003, 0.1946], ["Nb", 0.3522, 0.7803, 0.6201], ["Sr", 0.3596, 0.971, 0.4119], ["Nb", 0.4277, 0.5327, 0.1576], ["O", 0.0642, 0.6329, 0.4202], ["O", 0.7059, 0.7017, 0.9228], ["O", 0.1259, 0.6134, 0.1937], ["O", 0.1586, 0.2459, 0.0503], ["Nb", 0.9967, 0.3095, 0.7288], ["O", 0.6824, 0.0163, 0.091], ["O", 0.5576, 0.4649, 0.1807], ["Sr", 0.1589, 0.5171, 0.5559], ["Sr", 0.2041, 0.4177, 0.8832], ["O", 0.557, 0.0611, 0.4307]]}, "run_times": ["r²SCAN and HSE06 on the channel's crystal in our DFT code (4 atoms): 11 s on 16 vCPUs (Intel Xeon).", "melt and quench of the insulator on the channel with PET-MAD, 10 runs (275 atoms): 830 to 1,552 s each on 16 vCPUs (AMD EPYC, Intel Xeon).", "r²SCAN relaxation of the stack in our DFT code, 10 runs (365 atoms): 424 to 785 s each on 16 vCPUs (AMD EPYC, Intel Xeon).", "melt, quench and vibrations of the glass with PET-MAD, on its energy's gradient, 6 runs (98 atoms): 3,499 to 3,611 s each on 4 vCPUs (AMD EPYC).", "r²SCAN relaxation of the glass in our DFT code, 6 runs (98 atoms): 109 to 574 s each on 16 vCPUs (AMD EPYC, Intel Xeon).", "levels of the glass in our DFT code, once with HSE06 and twice with dielectric-dependent PBE0, 6 runs (98 atoms): 248 to 637 s each on 16 vCPUs (AMD EPYC, Intel Xeon)."]}